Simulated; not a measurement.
{"formula": "WSe2", "space_group": "P6_3/mmc", "property": "a dopant's or impurity's charge states, levels and formation energy", "of": {"defect": "interstitial N"}, "series": ["Guests between the atoms in WSe2 (P6_3/mmc)", "N between the atoms in different crystals"], "results": {"r²SCAN+rVV10": {"method": {"name": "r²SCAN+rVV10 supercell at one k-point, searched from several starting structures in PBEsol, corrected for its size, and set against HSE06's band edges", "program": "VASP 6.6.1 for the supercells and the alignment of the band edges, and our DFT code for the host's permittivities, gap in HSE06 and competing phases, with our own scripts for the search, the relaxations and the size correction", "known_error": "As it's run here, against 10 measured levels of interstitials (all in Si or Ge), this method was 0.08 eV off on average, or 7% of the gap (18% at worst), where guessing mid-gap is 27% off. Any that it didn't find in the gap (2) count as at its edge. That passed our mark. The tests of the method as it's run here weren't blind: the calculation, and our rules for which values count, were refined after results on those cases had been seen, though nothing was fitted to them. Formation energies were checked only for 8 interstitial 3d metals in Si, and were 0.43 eV (16%) from measured ones on average, and mostly too low.", "formation_energies": "They are VASP's, all raised by 0.08 eV, which is our DFT code's difference from it on single points at a charge of −1, each with its own elements. That is because VASP's PAW files here are lighter."}, "values": {"host_band_gap_in_HSE06_eV": 1.5, "stable_charges": [1, 0, -1], "transition_levels": [{"charges": "+1/0", "above_valence_band_eV": 0.13}, {"charges": "0/-1", "above_valence_band_eV": 0.67, "below_conduction_band_eV": 0.83}], "formation_energy_with_fermi_level_at_valence_band_top_eV": {"+1": 3.32, "0": 3.44, "-1": 4.11}, "formation_energy_with_fermi_level_in_mid_gap_eV": 3.36, "growth_for_these_energies": {"favours_the_defect": "most", "chemical_potentials_from_elements_at_0_K_eV": {"N": -1.03}, "in_equilibrium_with": ["N₂ gas at 1000 K and 1 bar"]}, "unpaired_electrons": {"+1": 0, "0": 1, "-1": 0}}, "bader_charges": {"method": "Bader's partition of r²SCAN+rVV10's density in our DFT code, on VASP's structures and spins, in units of e. They are usually much smaller than formal charges.", "by_the_cell's_charge": {"+1": {"guest": -1.34, "nearest_neighbours": [{"element": "W", "count": 3, "mean_charge": 1.36, "in_the_perfect_crystal": 1.17}, {"element": "Se", "count": 1, "mean_charge": 0.29, "in_the_perfect_crystal": -0.59}]}, "0": {"guest": -1.36, "nearest_neighbours": [{"element": "W", "count": 3, "mean_charge": 1.34, "in_the_perfect_crystal": 1.17}, {"element": "Se", "count": 1, "mean_charge": 0.27, "in_the_perfect_crystal": -0.59}]}, "−1": {"guest": -1.35, "nearest_neighbours": [{"element": "W", "count": 3, "mean_charge": 1.33, "in_the_perfect_crystal": 1.17}, {"element": "Se", "count": 1, "mean_charge": -0.01, "in_the_perfect_crystal": -0.59}]}}}, "second_code": {"method": "Our DFT code repeated the stable states in r²SCAN+rVV10 as single points on VASP's structures and spins, with its own PAW files and its own energies of the elements. It then searched each for a lower electronic state, with the spin free and the atoms held. The structures, the band edges, any change in a larger supercell and any hydrogen-like estimate are taken from the first calculation, so those aren't checked.", "levels_above_valence_band": {"(+1/0)": {"VASP_eV": 0.13, "dft_eV": 0.13, "difference_as_percent_of_the_gap": 0.2}, "(0/−1)": {"VASP_eV": 0.67, "dft_eV": 0.67, "difference_as_percent_of_the_gap": -0.1}}, "formation_energy_from_the_elements_in_mid_gap": {"VASP_eV": 2.25, "dft_eV": 2.33, "difference_as_percent": 3.5}, "search_by_charge": {"+1": "It found no state more than 0.05 eV lower.", "0": "It found no state more than 0.05 eV lower.", "−1": "It found no state more than 0.05 eV lower."}}, "g0w0": {"method": "Our DFT code ran G₀W₀ from r²SCAN, without spin–orbit coupling, on the host's own cell, with a k-mesh of 5×5×2, and on the defect's closed shells, with the supercell's 54 sites and one k-point. A closed shell's quasiparticle gives the level with the atoms held, and our own code corrects that for the cell's size, taking its charge as a point. VASP's energy of the relaxation that follows is added where an electron leaves, and subtracted where one arrives. A level that takes several electrons at once is the mean of its steps. These levels weren't converged in the cell's size or checked against measurements, and a d or f level can depend strongly on the functional from which G₀W₀ starts.", "host's_gap_eV": 1.48, "levels": {"(+1/0)": {"r²SCAN+rVV10's_level_as_percent_of_HSE06's_gap": 8, "G₀W₀'s_level_above_its_valence_band_eV": 0.1, "as_percent_of_its_gap": 6, "steps": [{"from_charge": 1, "to_charge": 0, "G₀W₀'s_level_with_the_atoms_held_eV": 0.44, "r²SCAN+rVV10's_relaxation_energy_eV": 0.34}]}, "(0/−1)": {"r²SCAN+rVV10's_level_as_percent_of_HSE06's_gap": 45, "G₀W₀'s_level_above_its_valence_band_eV": 0.76, "as_percent_of_its_gap": 51, "steps": [{"from_charge": -1, "to_charge": 0, "G₀W₀'s_level_with_the_atoms_held_eV": 0.68, "r²SCAN+rVV10's_relaxation_energy_eV": 0.08}]}}}}, "HSE06": {"method": {"name": "HSE06 supercell at one k-point, with the atoms relaxed from where r²SCAN+rVV10 left them after a search in PBEsol, and corrected for its size", "program": "Our DFT code, after the semilocal runs in VASP 6.6.1, with our own scripts for the search, the relaxations and the size correction", "known_error": "As it's run here, against 9 measured levels of interstitials (all in Si or Ge), this method was 0.13 eV off on average, or 12% of the gap (28% at worst), where guessing mid-gap is 26% off. Any that it didn't find in the gap (2) count as at its edge. That missed our pass mark, since it lacked over a fifth of the levels. It gave no value for 1 more. The tests of the method as it's run here weren't blind: the calculation, and our rules for which values count, were refined after results on those cases had been seen, though nothing was fitted to them."}, "values": {"host_band_gap_eV": 1.51, "stable_charges": [1, 0, -1], "transition_levels": [{"charges": "+1/0", "above_valence_band_eV": 0.1, "below_conduction_band_eV": 1.41}, {"charges": "0/-1", "above_valence_band_eV": 0.69, "below_conduction_band_eV": 0.82}]}}, "DD-RSH-CAM": {"method": {"name": "DD-RSH-CAM supercell at one k-point, with the atoms relaxed from where r²SCAN+rVV10 left them after a search in PBEsol, and corrected for its size", "program": "Our DFT code, after the semilocal runs in VASP 6.6.1, with our own scripts for the search, the relaxations and the size correction", "known_error": "As it's run here, against 9 measured levels of interstitials (all in Si or Ge), this method was 0.23 eV off on average, or 20% of the gap (54% at worst), and mostly too high, where guessing mid-gap is 26% off. Any that it didn't find in the gap (2) count as at its edge. That missed our pass mark, since it lacked over a fifth of the levels. It gave no value for 1 more. The tests of the method as it's run here weren't blind: the calculation, and our rules for which values count, were refined after results on those cases had been seen, though nothing was fitted to them."}, "values": {"host_band_gap_eV": 1.51, "stable_charges": [1, 0, -1], "transition_levels": [{"charges": "+1/0", "above_valence_band_eV": 0.15, "below_conduction_band_eV": 1.36}, {"charges": "0/-1", "above_valence_band_eV": 0.71, "below_conduction_band_eV": 0.8}], "capture_of_a_carrier": {"charge_before": 0, "captures": "electron", "zero_phonon_line_eV": 0.8, "relaxation_energy_eV": 0.1, "mean_phonon_energy_meV": 30, "huang_rhys_factor": 3.3, "emission_peak_if_radiative_eV": 0.7, "emission_width_at_300_K_eV": 0.18}}}}, "formation_energy_from_the_elements_in_mid_gap": {"about": "The guest comes from its element at 0 K, and any atom that it replaces returns to its own, so no compound limits their chemical potentials. The Fermi level is in the middle of HSE06's gap, and each method has its own lowest charge there. The elements have r²SCAN's structures and magnetic orders in each method, but for weak moments and moves worth under 0.05 eV, and any change that r²SCAN found in a larger supercell is added in each. Unless it's noted otherwise, the r²SCAN and rev-vdW-DF2 values are VASP's, shifted by our DFT code's difference from it on single points in r²SCAN. The HSE06 value comes from the same code and supercells as its levels, with no dispersion forces. The rev-vdW-DF2 value comes from single points in VASP on r²SCAN's structures and spins, at each charge within 0.5 eV of the lowest in r²SCAN. HSE06's and rev-vdW-DF2's formation energies haven't been checked against measurements.", "r²SCAN+rVV10": {"program": "VASP, shifted towards our DFT code", "charge": -1, "energy_eV": 2.33}, "HSE06": {"program": "our DFT code", "charge": -1, "energy_eV": 2.85, "by_charge_with_fermi_level_at_valence_band_top_eV": {"+1": 2.81, "0": 2.91, "−1": 3.61}}, "rev-vdW-DF2": {"program": "VASP, shifted towards our DFT code", "charge": -1, "energy_eV": 2.09}, "agreement": {"on_the_sign": "they agree", "spread_eV": 0.76, "spread_as_percent_of_the_mean_size": 31}}, "explaining_quantities": {"about": "These are for the first supercell, and the charges that came out stable, except those whose energy is only an estimate. Each functional relaxes from the last one's structure, and stops once it's predicted to gain under 8 meV more (16 in r²SCAN, after its first step), so distances may be a few hundredths of an Å off its own minimum, or still the last one's. One k-point can split bonds that should be equal, by as much as 6% for a soft centre in a narrow gap, and so a splitting of that size doesn't show a real distortion. A guest's move off its site may be false too. Orbitals are Kohn–Sham ones at the supercell's one k-point, which misses the band edges, and count from that functional's own valence-band top with no correction for the cell's charge, so they aren't transition levels. The nearest atoms needn't all be bonded.", "host_band_edges_on_r²SCAN+rVV10's_structure_with_the_mean_potentials_aligned": {"r²SCAN+rVV10": {"valence_band_top_eV": 0.0, "conduction_band_bottom_eV": 1.12}, "HSE06": {"valence_band_top_eV": -0.2, "conduction_band_bottom_eV": 1.3}}, "host_static_permittivity_in_r²SCAN_principal_values": [6.3, 14.6, 14.6], "r²SCAN+rVV10": {"moments_and_shares": "within VASP's atomic spheres", "by_charge": {"+1": {"no_atom_moved_in_this_functional": true, "nearest_atoms_Å": {"Se": [1.85], "W": [2.05, 2.05, 2.11]}, "largest_move_of_a_host_atom_Å": 1.02, "the_cell's_moment_μB": 0, "highest_filled_orbital": {"eV": -0.36, "percent_on_the_guest": 0}, "lowest_empty_orbital": {"eV": 0.25, "percent_on_the_guest": 4}}, "0": {"no_atom_moved_in_this_functional": true, "nearest_atoms_Å": {"Se": [1.86], "W": [2.08, 2.08, 2.12]}, "largest_move_of_a_host_atom_Å": 1.02, "the_cell's_moment_μB": 1, "moment_on_the_guest_μB": 0.03, "highest_filled_orbital": {"eV": -0.07, "percent_on_the_guest": 3}, "lowest_empty_orbital": {"eV": 0.48, "percent_on_the_guest": 3}}, "-1": {"nearest_atoms_Å": {"Se": [1.88], "W": [2.09, 2.09, 2.09]}, "largest_move_of_a_host_atom_Å": 1.0, "the_cell's_moment_μB": 0, "highest_filled_orbital": {"eV": 0.42, "percent_on_the_guest": 3}, "lowest_empty_orbital": {"eV": 1.52, "percent_on_the_guest": 0}}}}, "HSE06": {"moments_and_shares": "Hirshfeld's and Voronoi's, in our DFT code", "by_charge": {"+1": {"nearest_atoms_Å": {"Se": [1.84], "W": [2.05, 2.05, 2.11]}, "largest_move_of_a_host_atom_Å": 1.02, "the_cell's_moment_μB": 0, "highest_filled_orbital": {"eV": -0.4, "percent_on_the_guest": 0}, "lowest_empty_orbital": {"eV": 0.59, "percent_on_the_guest": 5}}, "0": {"no_atom_moved_in_this_functional": true, "nearest_atoms_Å": {"Se": [1.85], "W": [2.08, 2.08, 2.12]}, "largest_move_of_a_host_atom_Å": 1.02, "the_cell's_moment_μB": 1, "moment_on_the_guest_μB": 0.05, "highest_filled_orbital": {"eV": -0.2, "percent_on_the_guest": 4}, "lowest_empty_orbital": {"eV": 0.9, "percent_on_the_guest": 4}}, "-1": {"nearest_atoms_Å": {"Se": [1.87], "W": [2.08, 2.09, 2.09]}, "largest_move_of_a_host_atom_Å": 0.99, "the_cell's_moment_μB": 0, "highest_filled_orbital": {"eV": 0.38, "percent_on_the_guest": 4}, "lowest_empty_orbital": {"eV": 1.96, "percent_on_the_guest": 0}}}}, "DD-RSH-CAM": {"moments_and_shares": "Hirshfeld's and Voronoi's, in our DFT code", "by_charge": {"+1": {"nearest_atoms_Å": {"Se": [1.84], "W": [2.04, 2.04, 2.11]}, "largest_move_of_a_host_atom_Å": 1.02, "the_cell's_moment_μB": 0, "highest_filled_orbital": {"eV": -0.38, "percent_on_the_guest": 0}, "lowest_empty_orbital": {"eV": 0.65, "percent_on_the_guest": 5}}, "0": {"nearest_atoms_Å": {"Se": [1.84], "W": [2.08, 2.08, 2.11]}, "largest_move_of_a_host_atom_Å": 1.02, "the_cell's_moment_μB": 1, "moment_on_the_guest_μB": 0.05, "highest_filled_orbital": {"eV": -0.11, "percent_on_the_guest": 4}, "lowest_empty_orbital": {"eV": 0.91, "percent_on_the_guest": 4}}, "-1": {"nearest_atoms_Å": {"Se": [1.86], "W": [2.08, 2.09, 2.09]}, "largest_move_of_a_host_atom_Å": 0.99, "the_cell's_moment_μB": 0, "highest_filled_orbital": {"eV": 0.41, "percent_on_the_guest": 4}, "lowest_empty_orbital": {"eV": 1.95, "percent_on_the_guest": 0}}}}}, "structure": {"host": {"relaxed_in": "r²SCAN+rVV10", "relaxed_by": "our DFT code", "cell": {"a": 3.3, "c": 13.151}, "sites": [["W", "2c", "1/3", "2/3", 0.25], ["Se", "4f", "1/3", "2/3", 0.6234]], "starting_structure": "a measured one from the Crystallography Open Database"}, "defect_in_r²SCAN+rVV10": {"supercell_vectors_Å": [[9.9, 0.0, 0.0], [4.95, 8.574, 0.0], [0.0, 0.0, 13.151]], "the_16_nearest_atoms_from_the_guest_by_charge_Å": {"+1": [["Se", 0.0, 0.8, -1.67], ["W", -1.62, -0.75, 1.01], ["W", 1.61, -0.77, 1.01], ["W", 0.01, 1.96, 0.79], ["Se", 0.0, 0.22, 2.71], ["Se", 1.6, -2.6, -0.73], ["Se", -1.62, -2.6, -0.71], ["Se", 3.23, 0.18, -0.72], ["Se", -3.26, 0.18, -0.71], ["Se", 1.71, 3.13, -0.74], ["Se", -1.71, 3.13, -0.74], ["W", 0.01, -3.6, 0.95], ["W", -3.31, 2.11, 0.91], ["W", 3.31, 2.11, 0.91], ["Se", -1.66, -2.67, 2.63], ["Se", 1.65, -2.68, 2.64]], "0": [["Se", 0.24, -0.15, -1.84], ["W", -1.55, -0.94, 1.02], ["W", 0.04, 1.82, 1.02], ["W", 1.62, -0.92, 1.0], ["Se", 0.04, -0.03, 2.77], ["Se", -1.57, 2.78, -0.7], ["Se", -3.2, -0.02, -0.7], ["Se", 1.64, 2.79, -0.69], ["Se", -1.59, -2.82, -0.69], ["Se", 1.68, -2.85, -0.7], ["Se", 3.31, -0.02, -0.7], ["W", -3.25, 1.89, 0.95], ["W", 0.05, -3.82, 0.95], ["W", 3.34, 1.89, 0.95], ["Se", -1.62, 2.84, 2.62], ["Se", -3.27, -0.02, 2.62]], "-1": [["Se", 0.04, 0.01, -1.88], ["W", -1.58, -0.91, 1.01], ["W", 1.58, -0.91, 1.02], ["W", 0.0, 1.83, 1.02], ["Se", -0.01, 0.0, 2.78], ["Se", 3.22, -0.01, -0.71], ["Se", 1.63, -2.78, -0.71], ["Se", -1.63, -2.79, -0.72], ["Se", 1.6, 2.81, -0.71], ["Se", -3.23, -0.01, -0.71], ["Se", -1.6, 2.81, -0.71], ["W", 0.0, -3.79, 0.93], ["W", -3.29, 1.91, 0.92], ["W", 3.29, 1.91, 0.92], ["Se", -1.66, -2.86, 2.6], ["Se", 1.66, 2.87, 2.6]]}}}, "notes": {"on all the methods": ["Charges from +1 to −3 were calculated, in a supercell of 54 atoms whose images lie 9.9 Å apart. There, at one mean-value k-point, away from Γ, VASP relaxed 66 defect structures with PBEsol, and then, with r²SCAN+rVV10, the best at each charge that the defect held. A relaxation stops, often at its first step in the second functional, once it is predicted to gain under 4 meV more in the first or 8 meV in the second (16 after its first step), and that gain is counted. One that runs out of steps may have up to 50 meV left. The size correction (after Kumagai and Oba) uses a static permittivity of 6.4 to 14.6 by axis. Of the structures in PBEsol, 36 began from random places, at charges of +1, 0 and −1. Where PBEsol left other forms near the best there, the lowest few were relaxed in r²SCAN+rVV10 too. Last, five in PBEsol began from the best structure of a nearby charge. That stage found no clearly lower state that is counted.", "With r²SCAN+rVV10, VASP also ran the states that are stable or nearly so in a larger supercell, of 114 atoms whose images lie 14.4 Å apart, but at a charge of +1, a carrier that was held in the first cell didn't stay localised there by our test, which can be too strict. So they all keep the first cell's energies, of which that state's is less sure than usual.", "Each layer's mean position in its plane was held, since in a supercell one defect can make whole layers slide, as it couldn't in a large crystal.", "Only its likeliest places and some random ones were calculated, so a lower one may have been missed.", "A guest that takes a host atom's site, and leaves that atom between the others, can count as this defect too, but the search often misses such forms. The values aren't compared with those of the two as separate defects, which may cost less.", "Only the nearest neighbours are listed, so longer bonds may be left out.", "Every value leaves out spin–orbit coupling, which in r²SCAN+rVV10 narrows the host's gap by 0.08 eV (7%).", "The host was relaxed with its symmetry kept. On a coarser k-mesh that both codes took, VASP's gap with the supercell's PAW files differs from our DFT code's in HSE06 by +0.019 eV (+1.3%), and in DD-RSH-CAM by +0.040 eV (+2.7%).", "DD-RSH-CAM's share of exact exchange comes from the electronic permittivity in r²SCAN, and wasn't made self-consistent. Fitted to the screening in the random-phase approximation on r²SCAN's bands, its inverse range is 1.36 Å⁻¹.", "The search can still miss a lower structure. In 91 settled defects of a random sample, twelve further random starting structures at each charge that they held lowered the least energy at some Fermi level by over 0.1 eV in 11, in r²SCAN's first supercell. The median of those falls was 0.4 eV (17% of the gap), and the largest 1.9 eV. Counting unstable charges too, 27 of 424 states fell by over 0.1 eV. This record's values include no such further random structures.", "These energies are the first supercell's alone, at one k-point. ", "To scale any error here, 0.1 eV is 6.7% of this crystal's gap in HSE06. The tests and other runs of ours that the methods' notes cite mostly used earlier builds of the programs."], "on r²SCAN+rVV10": ["Aligned by the mean electrostatic potential, HSE06's valence-band top lies 0.20 eV below r²SCAN+rVV10's, and its conduction-band bottom 0.18 eV above r²SCAN+rVV10's, whose gap is 1.12 eV with the supercell's settings. Unless it is said below, a deep level stays put while those edges move, so its depth changes by that edge's shift.", "At a charge of −1, it has 1 Se at 1.88 Å and 3 W at 2.09 Å, and one Se atom has moved 1.0 Å away from it. At a charge of 0, with one unpaired electron and 49% of the atoms' spin on one Se, it has 1 Se at 1.86 Å and 3 W at 2.08 to 2.12 Å, and one Se atom has moved 1.0 Å away from it, and two Se have formed a bond of 2.86 Å. At a charge of +1, it has 1 Se at 1.85 Å and 3 W at 2.05 to 2.11 Å, and one Se atom has moved 1.0 Å away from it, and two Se have formed a bond of 2.83 Å.", "From its element at 0 K, whatever else that would form, it costs 1.03 eV less.", "At a charge of 0 the defect can capture an electron from the conduction-band bottom, which frees 0.83 eV. The atoms then move, by 2.3 amu^½ Å in mass-weighted distance, and give 0.10 eV to phonons, so the emission peaks at 0.74 eV. By the forces that set off that motion, the phonons' mean energy is 26 meV, and so the Huang–Rhys factor is 3.7. That makes the band 0.12 eV wide at half its height in the cold, and 0.17 eV at 300 K. The two states' parabolas cross 1.4 eV up, which is the classical barrier to capture without light. Any error in HSE06's gap passes into these energies. Stiff modes rule the phonons' mean energy, so the Huang–Rhys factor is a lower bound. In our tests of an earlier version of this method in GaN, emission peaks were 0.15 to 0.9 eV too low, or 4 to 26% of its gap. This capture's relaxation rests on one k-point in the first supercell, and has no usable check on more. ", "With the Fermi level at the valence-band top, the formation energy is 8.88 eV at a charge of −2 and 10.58 eV at −3. By these runs those charges are never stable, and in a larger cell the defect may not keep them.", "N₂ is taken as no richer than at 1000 K and 1 bar, and all else is at 0 K.", "The level (+1/0) lies inside r²SCAN's own valence band, and would leave the gap if it moved with that edge to HSE06's.", "The chemical potentials rest on energies at 0 K in r²SCAN+rVV10, by our DFT code, of the elements, the host and any competing phases, each relaxed within its symmetry and searched for lower magnetic states in small cells. Those phases were picked from lists of known and predicted crystals by earlier calculations and learned potentials' estimates, so one may have been missed. Unmeasured cells that seem to be only the host with a little of the guest weren't counted."], "on HSE06": ["Our DFT code then relaxed the perfect cell and five of the defect's structures in HSE06, on the same lattice but without dispersion forces. The perfect cell's atoms moved by up to 0.01 Å, which gained 0.04 eV, and the defect's structures were given the same moves beforehand. The valence-band top and the gap of 1.51 eV are HSE06's by our DFT code for the crystal's own cell, whose atoms were relaxed likewise, but on a k-mesh and with its symmetry kept. That widened the gap by 0.01 eV.", "At each structure's end our DFT code searched for a lower electronic state, with the net spin free. The atoms were held in that search, so it can miss a state that is lower only once they have moved. For the states that count it found none more than 0.03 eV lower.", "As the Fermi level rises through the gap, the defect's charge goes from +1 to 0, then −1. (+1/0) lies 0.10 eV above the valence-band top and 1.41 eV below the conduction-band bottom. (0/−1) lies 0.69 eV above the valence-band top and 0.82 eV below the conduction-band bottom.", "Counting from the valence-band top, the study from r²SCAN+rVV10's energies, in HSE06's gap of 1.50 eV on r²SCAN's structure, has (+1/0) at 0.13 eV; (0/−1) at 0.67 eV.", "At a charge of −1, it has 1 Se at 1.87 Å and 3 W at 2.09 Å, and one Se atom has moved 1.0 Å away from it. At a charge of 0, with one unpaired electron and 56% of the atoms' spin on one Se, it has 1 Se at 1.85 Å and 3 W at 2.08 to 2.12 Å, and one Se atom has moved 1.0 Å away from it, and two Se have formed a bond of 2.87 Å. At a charge of +1, it has 1 Se at 1.84 Å and 3 W at 2.05 to 2.11 Å, and one Se atom has moved 1.0 Å away from it, and two Se have formed a bond of 2.84 Å.", "The defect's own relaxation in HSE06 gained 0.01 eV at +1, 0.00 eV at 0, 0.01 eV at −1, 0.01 eV at −2 and 0.02 eV at −3.", "At a charge of 0 the defect can capture an electron from the conduction-band bottom, which frees 0.82 eV. The atoms then move, by 2.3 amu^½ Å in mass-weighted distance, and give 0.10 eV to phonons, so the emission peaks at 0.73 eV. By the forces that set off that motion, the phonons' mean energy is 30 meV, and so the Huang–Rhys factor is 3.1. That makes the band 0.13 eV wide at half its height in the cold, and 0.17 eV at 300 K. The two states' parabolas cross 1.4 eV up, which is the classical barrier to capture without light. Any error in HSE06's gap passes into these energies. Stiff modes rule the phonons' mean energy, so the Huang–Rhys factor is a lower bound. This hybrid's light, as it's calculated here, wasn't checked against measurement. This capture's relaxation rests on one k-point in the first supercell, and has no usable check on more. ", "The level (+1/0) lies so near the valence-band top that the charge +1 may not be stable.", "The search can miss holes that are trapped on separate anions, and the hybrid was given a further start for them only where its notes say so, on one choice of atoms. So a state with several holes may lie lower than any here, by some tenths of an eV or more, which would move or add levels on the valence band's side."], "on DD-RSH-CAM": ["Our DFT code then relaxed the perfect cell and five of the defect's structures in DD-RSH-CAM, on the same lattice but without dispersion forces. The perfect cell's atoms moved by up to 0.01 Å, which gained 0.02 eV, and the defect's structures were given the same moves beforehand. The valence-band top and the gap of 1.51 eV are DD-RSH-CAM's by our DFT code for the crystal's own cell, whose atoms were relaxed likewise, but on a k-mesh and with its symmetry kept. That widened the gap by 0.01 eV. DD-RSH-CAM's share of exact exchange falls from 100% at short range to 8% at long range, which is the inverse of the crystal's electronic permittivity, and is half way between at 0.4 Å. Where a band edge is made of d levels whose shell isn't full, DD-RSH-CAM's gap can be far too wide: by 1 to 3 eV in the monoxides from MnO to NiO (Liu et al., 2020, J. Phys.: Condens. Matter 32, 015502). In our tests it is 0.7 eV too wide in TiO₂, whose shell is empty, and in LiCoO₂, whose cobalt has no moment, it is 6.5 eV where HSE06 gives 4.2.", "At each structure's end our DFT code searched for a lower electronic state, with the net spin free. The atoms were held in that search, so it can miss a state that is lower only once they have moved. For the states that count it found none more than 0.03 eV lower.", "As the Fermi level rises through the gap, the defect's charge goes from +1 to 0, then −1. (+1/0) lies 0.15 eV above the valence-band top and 1.36 eV below the conduction-band bottom. (0/−1) lies 0.71 eV above the valence-band top and 0.80 eV below the conduction-band bottom.", "Counting from the valence-band top, the study from r²SCAN+rVV10's energies, in HSE06's gap of 1.5 eV, has (+1/0) at 0.13 eV; (0/−1) at 0.67 eV.", "At a charge of −1, it has 1 Se at 1.86 Å and 3 W at 2.08 Å, and one Se atom has moved 1.0 Å away from it. At a charge of 0, with one unpaired electron and 54% of the atoms' spin on one Se, it has 1 Se at 1.84 Å and 3 W at 2.08 to 2.11 Å, and one Se atom has moved 1.0 Å away from it, and two Se have formed a bond of 2.88 Å. At a charge of +1, it has 1 Se at 1.84 Å and 3 W at 2.04 to 2.11 Å, and one Se atom has moved 1.0 Å away from it, and two Se have formed a bond of 2.84 Å.", "The defect's own relaxation in DD-RSH-CAM gained 0.01 eV at +1, 0.01 eV at 0, 0.01 eV at −1, 0.01 eV at −2 and 0.02 eV at −3.", "At a charge of 0 the defect can capture an electron from the conduction-band bottom, which frees 0.80 eV. The atoms then move, by 2.4 amu^½ Å in mass-weighted distance, and give 0.10 eV to phonons, so the emission peaks at 0.70 eV. By the forces that set off that motion, the phonons' mean energy is 30 meV, and so the Huang–Rhys factor is 3.3. That makes the band 0.13 eV wide at half its height in the cold, and 0.18 eV at 300 K. The two states' parabolas cross 1.3 eV up, which is the classical barrier to capture without light. Any error in DD-RSH-CAM's gap passes into these energies. Stiff modes rule the phonons' mean energy, so the Huang–Rhys factor is a lower bound. This hybrid's light, as it's calculated here, wasn't checked against measurement. This capture's relaxation rests on one k-point in the first supercell, and has no usable check on more. ", "The search can miss holes that are trapped on separate anions, and the hybrid was given a further start for them only where its notes say so, on one choice of atoms. So a state with several holes may lie lower than any here, by some tenths of an eV or more, which would move or add levels on the valence band's side."]}, "run_times": ["HSE06 single point, with a search for lower states, in our DFT code (54 atoms): 531 s on 8 vCPUs (AMD EPYC).", "HSE06 relaxation, with a search for lower states, in our DFT code, 6 runs (54 to 55 atoms): 319 to 1,243 s each on 8 vCPUs (AMD EPYC).", "HSE06 band edges of the host in our DFT code, 2 runs (6 atoms): 9 to 20 s each on 16 vCPUs (AMD EPYC, Intel Xeon).", "HSE06 relaxation of the host's own cell in our DFT code (6 atoms): 26 s on 8 vCPUs (Intel Xeon).", "DD-RSH-CAM single point, with a search for lower states, in our DFT code (54 atoms): 914 s on 8 vCPUs (AMD EPYC).", "DD-RSH-CAM relaxation, with a search for lower states, in our DFT code (54 atoms): 808 s on 8 vCPUs (Intel Xeon).", "DD-RSH-CAM band edges of the host in our DFT code, 2 runs (6 atoms): 11 to 24 s each on 16 vCPUs (AMD EPYC, Intel Xeon).", "DD-RSH-CAM relaxation of the host's own cell in our DFT code (6 atoms): 17 s on 8 vCPUs (Intel Xeon).", "DD-RSH-CAM relaxation, with a search for lower states, in our DFT code, 5 runs (55 atoms): 28 to 46 s each on one H200.", "HSE06 single point, with a search for lower states, in our DFT code (55 atoms): 10 s on one H200.", "DD-RSH-CAM single point, with a search for lower states, in our DFT code (55 atoms): 13 s on one H200.", "HSE06 single point of a reference in our DFT code (2 atoms): 8 s on 8 vCPUs (AMD EPYC).", "r²SCAN+rVV10 single point, with a search for lower states, in our DFT code, 4 runs (54 to 55 atoms): 75 to 156 s each on 8 vCPUs (AMD EPYC, Intel Xeon).", "r²SCAN+rVV10 single point of a reference in our DFT code (2 atoms): 3 s on 8 vCPUs (AMD EPYC).", "G₀W₀ of the host in our DFT code (6 atoms): 11 s on 16 vCPUs (AMD EPYC).", "G₀W₀ of a doped supercell in our DFT code, 2 runs (55 atoms): 95 to 96 s each on 16 vCPUs (AMD EPYC)."]}